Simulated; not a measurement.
{"formula": "Rb2RhF6", "space_group": "P-3m1", "property": "Bader charges", "method": {"name": "r²SCAN, with Bader's analysis of the density", "program": "our DFT code", "known_error": "In our tests on over 100 crystals, our DFT code's and VASP's mean charges of an element differed by 0.01 e in the median, and by about 0.3 e at most, in perchlorates, where our DFT code's match a calculation with all the electrons."}, "notes": ["A Bader charge is not an oxidation state: in a salt it's usually smaller, and in an alloy it also counts how the atoms share the space.", "Our own script averages the atoms' charges, and gives any maximum of the density on a bond between two like atoms of a non-metal or metalloid to those atoms.", "The remaining notes are on the crystal's structure and ground state.", "r²SCAN can choose the wrong magnetic order, or give one to a crystal that really has none."], "caution": "The crystal's structure or ground state is in some doubt; see the notes after the results.", "values": {"mean_charges_e": {"Rb": 0.93, "Rh": 2.0, "F": -0.64}, "mean_basin_volumes_Å3": {"Rb": 23.9, "Rh": 10.4, "F": 14.4}}, "structure": {"cell": {"a": 5.913, "c": 4.778}, "sites": [["Rb", "2d", "1/3", "2/3", 0.2899], ["Rh", "1a", 0, 0, 0], ["F", "6i", 0.1562, 0.8438, 0.7771]], "relaxed_in": "r²SCAN", "starting_structure": "a calculated one from the Materials Project"}, "ground_state": {"method": "r²SCAN", "program": "our DFT code", "energy_above_hull_meV_per_atom": 0, "magnetic_order": "antiferromagnetic"}, "notes_on_the_results": {"notes": ["The remaining notes are on the crystal's structure and ground state.", "Learned potentials relaxed some other structures of this formula and put them higher, and DFT didn't calculate them, so one may still be lower.", "Without a U, the gap in r²SCAN of a compound with moments on an open d shell can be several times too narrow.", "The ground state leaves out spin–orbit coupling, which is strong on Rh, and can change or remove the moments, and with them the order and any gap."]}, "run_times": {"this_property": ["Our DFT code, r²SCAN single point with Bader charges (18 atoms, 192 k-points, spin-polarised): 14 s on 16 vCPUs (AMD EPYC)."]}}